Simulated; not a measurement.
{"series": "Zn on Si's site in different crystals, at a charge of 0, as a scatterer of heat", "what_changes": "the host, in order of its own conductivity", "about": "These values are gathered from the members' own records, and the series may have further members that aren't given here. A pair of members is compared in the methods that have both. The methods disagree on it if two put it in opposite orders, each by more than any stated margin, and it's otherwise too close to tell if one is within that margin. Signs are counted likewise. A percentage is null where the mean size is within the margin. Agreement between methods doesn't show that they're right.", "quantities": [{"quantity": "the thermal resistivity that 1e20 defects per cm³ add at 300 K, in m K/kW", "methods_and_checks": ["Each value is from VASP's force constants in that method, our T-matrix for one defect, and phono3py's Boltzmann equation, with our own sum over the three lowest branches. HSE06 and PBEsol take part of their force constants from r²SCAN, so the three aren't independent. Scattering by free carriers is left out, and for dopants that give them the measured added resistivity is typically four times r²SCAN's. For other impurities r²SCAN's is typically off by a factor of 1.6, either way. Both missed our pass mark of 1.5. Defects nearly always lower the conductivity, so the tally of signs says little here."], "members": [{"member": "Si", "note": "It's rough in every method, for a reason that its own record gives.", "r²SCAN": 8.86, "HSE06": 9.19, "PBEsol": 9.21}, {"member": "β-Si3N4", "note": "It's rough in every method, for a reason that its own record gives. Our conductivity of pure β-Si3N4 is 1.5 to 2 times the measured one.", "r²SCAN": 9.24, "HSE06": 9.4, "PBEsol": 11.5}, {"member": "4H-SiC", "note": "It's rough in every method, for a reason that its own record gives. It's at 2b (0.3333, 0.6667, 0.25).", "r²SCAN": 3.77, "HSE06": 4.12, "PBEsol": 3.93}, {"member": "3C-SiC", "note": "It's rough in every method, for a reason that its own record gives.", "r²SCAN": 3.73, "HSE06": 3.74, "PBEsol": 3.97}], "agreement": {"all methods": {"on_each_member's_sign": {"agree": 4, "disagree": 0}, "on_each_pair's_order": {"agree": 5, "disagree": 1}}, "HSE06 against r²SCAN": {"on_each_member's_sign": {"agree": 4, "disagree": 0}, "on_each_pair's_order": {"agree": 6, "disagree": 0}, "mean_difference": 0.213, "mean_absolute_difference_as_percent_of_the_mean_size": 3.3, "mean_absolute_difference_in_changes_between_members_as_percent_of_their_mean_size": 5.5}, "PBEsol against r²SCAN": {"on_each_member's_sign": {"agree": 4, "disagree": 0}, "on_each_pair's_order": {"agree": 5, "disagree": 1}, "mean_difference": 0.753, "mean_absolute_difference_as_percent_of_the_mean_size": 11.8, "mean_absolute_difference_in_changes_between_members_as_percent_of_their_mean_size": 29.6}}}, {"quantity": "the fall in the conductivity, as a mean over directions, at 300 K with 1e20 defects per cm³, in per cent", "methods_and_checks": ["Each value is from VASP's force constants in that method, our T-matrix for one defect, and phono3py's Boltzmann equation, with our own sum over the three lowest branches. HSE06 and PBEsol take part of their force constants from r²SCAN, so the three aren't independent. Scattering by free carriers is left out, and for dopants that give them the measured added resistivity is typically four times r²SCAN's. For other impurities r²SCAN's is typically off by a factor of 1.6, either way. Both missed our pass mark of 1.5. Defects nearly always lower the conductivity, so the tally of signs says little here."], "members": [{"member": "Si", "note": "It's rough in every method, for a reason that its own record gives.", "r²SCAN": 58.5, "HSE06": 60.6, "PBEsol": 54.0}, {"member": "β-Si3N4", "note": "It's rough in every method, for a reason that its own record gives. Our conductivity of pure β-Si3N4 is 1.5 to 2 times the measured one.", "r²SCAN": 65.8, "HSE06": 66.1, "PBEsol": 65.5}, {"member": "4H-SiC", "note": "It's rough in every method, for a reason that its own record gives. It's at 2b (0.3333, 0.6667, 0.25).", "r²SCAN": 60.8, "HSE06": 65.1, "PBEsol": 62.0}, {"member": "3C-SiC", "note": "It's rough in every method, for a reason that its own record gives.", "r²SCAN": 64.0, "HSE06": 65.9, "PBEsol": 64.7}], "agreement": {"margin": 1.0, "all methods": {"on_each_member's_sign": {"agree": 4, "disagree": 0}, "on_each_pair's_order": {"agree": 3, "disagree": 0, "too_close_to_tell": 3}}, "HSE06 against r²SCAN": {"on_each_member's_sign": {"agree": 4, "disagree": 0}, "on_each_pair's_order": {"agree": 3, "disagree": 0, "too_close_to_tell": 3}, "mean_difference": 2.15, "mean_absolute_difference_as_percent_of_the_mean_size": 3.5, "mean_absolute_difference_in_changes_between_members_as_percent_of_their_mean_size": 48.6}, "PBEsol against r²SCAN": {"on_each_member's_sign": {"agree": 4, "disagree": 0}, "on_each_pair's_order": {"agree": 5, "disagree": 0, "too_close_to_tell": 1}, "mean_difference": -0.725, "mean_absolute_difference_as_percent_of_the_mean_size": 2.7, "mean_absolute_difference_in_changes_between_members_as_percent_of_their_mean_size": 72.1}}}, {"quantity": "the guest's mean stiffness against being moved alone, as a change in per cent from that of the atom that it replaces", "methods_and_checks": ["Each value is from VASP's force constants in that method, our T-matrix for one defect, and phono3py's Boltzmann equation, with our own sum over the three lowest branches. HSE06 and PBEsol take part of their force constants from r²SCAN, so the three aren't independent. Scattering by free carriers is left out, and for dopants that give them the measured added resistivity is typically four times r²SCAN's. For other impurities r²SCAN's is typically off by a factor of 1.6, either way. Both missed our pass mark of 1.5."], "members": [{"member": "Si", "note": "It's rough in every method, for a reason that its own record gives.", "r²SCAN": -49.0, "HSE06": -55.0, "PBEsol": -44.0}, {"member": "β-Si3N4", "note": "It's rough in every method, for a reason that its own record gives. Our conductivity of pure β-Si3N4 is 1.5 to 2 times the measured one.", "r²SCAN": -57.0, "HSE06": -58.0, "PBEsol": -57.0}, {"member": "4H-SiC", "note": "It's rough in every method, for a reason that its own record gives. It's at 2b (0.3333, 0.6667, 0.25).", "r²SCAN": -62.0, "HSE06": -59.0, "PBEsol": -56.0}, {"member": "3C-SiC", "note": "It's rough in every method, for a reason that its own record gives.", "r²SCAN": -64.0, "HSE06": -65.0, "PBEsol": -61.0}], "agreement": {"margin": 2.0, "all methods": {"on_each_member's_sign": {"agree": 4, "disagree": 0}, "on_each_pair's_order": {"agree": 4, "disagree": 0, "too_close_to_tell": 2}}, "HSE06 against r²SCAN": {"on_each_member's_sign": {"agree": 4, "disagree": 0}, "on_each_pair's_order": {"agree": 4, "disagree": 0, "too_close_to_tell": 2}, "mean_difference": -1.25, "mean_absolute_difference_as_percent_of_the_mean_size": 4.7, "mean_absolute_difference_in_changes_between_members_as_percent_of_their_mean_size": 54.0}, "PBEsol against r²SCAN": {"on_each_member's_sign": {"agree": 4, "disagree": 0}, "on_each_pair's_order": {"agree": 4, "disagree": 0, "too_close_to_tell": 2}, "mean_difference": 3.5, "mean_absolute_difference_as_percent_of_the_mean_size": 6.0, "mean_absolute_difference_in_changes_between_members_as_percent_of_their_mean_size": 40.0}}}]}